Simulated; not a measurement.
{"formula": "KSnS3", "space_group": "P-1", "property": "refractive index and optical absorption", "method": {"name": "r²SCAN+rVV10 by independent particles, moved to HSE06's gap, without excitons, local fields, phonons or spin–orbit coupling", "program": "dft", "known_error": "In our tests on 54 crystals with direct gaps over 1.2 eV, it missed the refractive index measured below the gap by 3% on average, while Abbe numbers were about a quarter too high, and absorption near the edge was often only half the measured."}, "notes": ["Local fields, which are strong in a molecule or a molecular ion, would lower the index most along its bonds, and can halve the birefringence.", "The onsets share the error of HSE06's gap. In our tests on 150 semiconductors to which it gave 1 to 4 eV, HSE06 missed the measured gap by 0.3 eV on average, and was up to about 1 eV too narrow in ionic ones.", "Coordinates of k are in the reciprocal axes of the conventional cell.", "The remaining notes are on the crystal's structure and ground state.", "The gap in r²SCAN+rVV10 is typically 20 to 30% too narrow, by our tests."], "structure": {"cell": {"a": 6.615, "b": 6.269, "c": 7.836, "alpha": 91.68, "beta": 117.06, "gamma": 111.08}, "sites": [["K", "2i", 0.2453, 0.1768, 0.3622], ["Sn", "2i", 0.2261, 0.5326, 0.9228], ["S", "2i", 0.1683, 0.6396, 0.6025], ["S", "2i", 0.248, 0.6817, 0.2245], ["S", "2i", 0.3132, 0.1886, 0.9467]], "relaxed_in": "r²SCAN+rVV10", "starting_structure": "a calculated one, made by putting other elements into a structure from the Materials Project or the Crystallography Open Database and relaxing it with the learned potential PET-OMat"}, "values": {"refractive_index_at_long_wavelengths": 2.29, "electronic_permittivity": 5.24, "refractive_index_at_589_nm": 2.45, "refractive_index_at_589_nm_by_polarisation": {"along b": 2.21, "at 27° from a": 2.48, "at 13° from c": 2.65}, "birefringence_at_long_wavelengths": 0.316, "birefringence_at_589_nm": 0.441, "abbe_number": null, "onset_of_direct_absorption_at_1_per_μm_eV": 2.51, "onset_above_band_gap_eV": 0.21, "onset_of_direct_absorption_at_10_per_μm_eV": 3.23, "direct_absorption_at_589_nm_per_μm": 0, "efficiency_of_an_ideal_solar_cell_0.5_μm_thick_by_direct_absorption_percent": 10.3}, "ground_state": {"method": "r²SCAN+rVV10", "program": "dft", "energy_above_hull_meV_per_atom": 22, "magnetic_order": "none"}, "notes_on_the_results": {"notes": ["Every transition is moved up by 0.66 eV, which makes the least direct gap 2.47 eV, as in HSE06. The band gap in HSE06 is 2.30 eV, and without phonons nothing is absorbed between the two.", "The transition across r²SCAN+rVV10's least direct gap, at a point near k = (0.1, −0.12, 0.11), is weak: its Kane energy 2|p|²/m is 0.15 eV, as a mean over polarisations. The first transition at that point whose mean Kane energy is 1 eV or more lies 0.87 eV higher.", "Some polarisation reaches 1 per μm at 2.47 eV, and at 3.11 eV all of them do, a spread of 0.63 eV. The first polarisation lies at 36° from a and the last at 57° from a, 88° apart.", "Up to 9 eV, the mean ε₂, smoothed by 0.1 eV, has peaks of 0.53 at 2.7 eV, 8.0 at 6.9 eV and 5.7 at 8.5 eV.", "The mean index rises by 0.2300 from 656 to 486 nm, for an Abbe number of 6.3, which doesn't count, since the crystal absorbs at or near those wavelengths.", "Sunlight (AM1.5G) offers 9.0 mA/cm² above the band gap of 2.30 eV, of which a film 500 nm thick on a mirror, with no reflection at its front, absorbs 5.6 by direct transitions. With only the radiative loss of a perfect absorber with that gap, a film's efficiency would be 10.3%."]}, "run_times": {"this_property": ["HSE06 single point with band energies (10 atoms, 48 k-points, bands at 6 k-points): 42 s on 16 vCPUs (AMD EPYC).", "r²SCAN+rVV10 single point with independent-particle optics (10 atoms, 80 k-points, 89 bands, k·p interpolation between the k-points): 12 s on 16 vCPUs (AMD EPYC).", "r²SCAN+rVV10 single point with independent-particle optics (10 atoms, 80 k-points, 1 k-point for the optics, 19 empty bands): 9 s on 16 vCPUs (AMD EPYC).", "Together these used 17 vCPU-minutes."]}}